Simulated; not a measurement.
{"formula": "Y2O3", "space_group": "Pnma", "property": "effective masses", "method": {"name": "r²SCAN without spin–orbit coupling or phonons, as the bare bands' conductivity masses, averaged over each edge's carriers at 300 K", "program": "The DFT code and BoltzTraP2 26.3.1", "known_error": "In our tests against HSE06 with spin–orbit coupling, r²SCAN's mean masses were 8% off for the electrons of 12 semiconductors and 13% off for the holes of nine, which were mostly too light."}, "notes": ["A carrier's mass is the harmonic mean over directions.", "The distance to the next band is the least at one k-point, among the states within 0.1 eV of the edge.", "The remaining notes are on the crystal's structure and ground state.", "The gap in r²SCAN is typically 20 to 30% too narrow, by our tests."], "caution": "The crystal's structure or ground state is in some doubt; see the notes after the results.", "values": {"electron_mass_mₑ": 0.69, "electron_masses_by_direction_mₑ": {"along a": 0.68, "along c": 0.68, "along b": 0.73}, "electron_density_of_states_mass_mₑ": 0.69, "effective_density_of_conduction_states_at_300_K_per_cm3": 1.4e+19, "conduction_bottom_at": "Γ", "distance_to_the_next_conduction_band_eV": 0.49, "hole_mass_mₑ": 2.6, "hole_masses_by_direction_mₑ": {"along a": 1.9, "along c": 2.6, "along b": 4.1}, "hole_density_of_states_mass_mₑ": 5.6, "effective_density_of_valence_states_at_300_K_per_cm3": 3.4e+20, "valence_top_at": "Γ", "distance_to_the_next_valence_band_eV": 0.0}, "structure": {"cell": {"a": 5.975, "b": 3.315, "c": 12.926}, "sites": [["Y", "4c", 0.1823, 0.25, 0.1981], ["Y", "4c", 0.2593, 0.25, 0.9492], ["O", "4c", 0.0257, 0.25, 0.3915], ["O", "4c", 0.1286, 0.25, 0.7807], ["O", "4c", 0.3613, 0.25, 0.5631]], "relaxed_in": "r²SCAN", "starting_structure": "a calculated one from the Materials Cloud three-dimensional crystals database, as copied in the data set Massive Atomic Diversity"}, "ground_state": {"method": "r²SCAN", "program": "dft", "energy_above_hull_meV_per_atom": 101, "magnetic_order": "none"}, "notes_on_the_results": {"notes": ["The remaining notes are on the crystal's structure and ground state.", "The crystal lies 101 meV per atom above another structure of this formula, a measured one (COD 1513300) in space group Ia-3."]}, "run_times": {"this_property": ["r²SCAN single point with band energies, 6 runs (20 atoms, 36 k-points): from 5 s (bands at 56 k-points) to 34 s (bands at 320 k-points) on 16 vCPUs (AMD EPYC), summing to 1.8 min.", "BoltzTraP2, band interpolation and Boltzmann transport (20 atoms, 8 bands, 611 irreducible k-points): 20 s on 4 vCPUs (AMD EPYC).", "Together these used 30 vCPU-minutes."]}}